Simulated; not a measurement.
{"formula": "LaInS3", "space_group": "Pnma", "property": "dielectric response", "method": {"name": "r²SCAN perturbation theory, at 0 K", "program": "dft", "known_error": "In our tests against measurements, in r²SCAN, electronic permittivities of main-group and closed-shell compounds were typically 4% too high (65 crystals), and static ones from 20 to 40 were 16% off (20, mostly measured at room temperature)."}, "notes": ["In our tests on crystals that have gaps under 1.5 eV and no Pb or Bi, the electronic permittivity was up to 40% off.", "The indices and the reflectance, at normal incidence, hold well below the gap and above the vibrations, and the polarisability is by Clausius and Mossotti's relation. A single permittivity is a mean over directions, and the single index and the reflectance follow from the mean electronic permittivity. The principal indices are listed lowest first, and the birefringence is their spread.", "Tensors have x along a and y in the plane of a and b, and a Born tensor is that of the atom at its site's listed position, with a row for each direction of the field. An element's sites are numbered in the structure's order.", "The listed frequencies are harmonic, at Γ and transverse, with each degenerate set given once. Stability away from Γ wasn't calculated.", "The remaining notes are on the crystal's structure and ground state.", "The gap in r²SCAN is typically 20 to 30% too narrow, by our tests."], "caution": "Some of these results are doubtful; see the notes after them.", "values": {"static_permittivity": 24.1, "electronic_permittivity": 8.03, "ionic_permittivity": 16.0, "refractive_index": 2.83, "principal_refractive_indices": [2.811, 2.82, 2.867], "birefringence": 0.056, "reflectance_below_the_gap": 0.229, "electronic_polarisability_Å3_per_formula_unit": 18.6, "static_permittivity_tensor": [[25.1, 0, 0], [0, 23.5, 0], [0, 0, 23.6]], "electronic_permittivity_tensor": [[7.9, 0, 0], [0, 8.22, 0], [0, 0, 7.95]], "born_charges_e": [{"site": "La", "mean": 4.36, "tensor": [[4.29, 0, -0.17], [0, 3.99, 0], [-0.08, 0, 4.79]]}, {"site": "In", "mean": 3.79, "tensor": [[3.62, 0, 0.18], [0, 4.25, 0], [0.11, 0, 3.5]]}, {"site": "S1", "mean": -2.62, "tensor": [[-2.96, 0, 0.35], [0, -2.52, 0], [0.49, 0, -2.38]]}, {"site": "S2", "mean": -2.79, "tensor": [[-2.04, 0, -0.44], [0, -3.33, 0], [-0.27, 0, -3.01]]}, {"site": "S3", "mean": -2.74, "tensor": [[-2.92, 0, -0.45], [0, -2.39, 0], [-0.22, 0, -2.9]]}], "infrared_active_frequencies_cm-1": [57, 74, 80, 100, 116, 118, 130, 145, 152, 163, 174, 181, 184, 217, 224, 228, 245, 267, 281, 297, 311, 323], "permittivity_that_each_adds": [0.06, 0.11, 0.34, 0.28, 0.24, 1.71, 0.31, 1.03, 4.15, 3.78, 0.64, 0.34, 0.87, 0.06, 0.33, 1.4, 0.31, 0.01, 0.04, 0.0, 0.02, 0.01], "other_optical_frequencies_cm-1": [55, 56, 63, 72, 73, 75, 79, 81, 84, 97, 122, 123, 132, 142, 151, 159, 165, 166, 167, 189, 192, 203, 220, 225, 226, 228, 247, 248, 264, 264, 277, 285, 294, 319, 323], "highest_polar_longitudinal_frequency_cm-1": 324}, "structure": {"cell": {"a": 8.061, "b": 4.034, "c": 13.656}, "sites": [["La", "4c", 0.0942, 0.25, 0.1692], ["In", "4c", 0.3387, 0.25, 0.9414], ["S", "4c", 0.1824, 0.25, 0.783], ["S", "4c", 0.3491, 0.25, 0.5118], ["S", "4c", 0.4756, 0.25, 0.1151]], "relaxed_in": "r²SCAN", "starting_structure": "a calculated one from the Open Quantum Materials Database"}, "ground_state": {"method": "r²SCAN", "program": "dft", "energy_above_hull_meV_per_atom": 20, "magnetic_order": "none"}, "notes_on_the_results": {"notes": ["The k-mesh may be coarse for the vibrations. It wasn't refined further, since a small error in their forces would change the static permittivity by under 4%.", "Of the 16.0 that the ions add to the mean permittivity, 4.15 comes from the vibration at 152 cm⁻¹ (kinetic energy 83% S and 11% In), 3.78 from that at 163 cm⁻¹ (78% S and 16% La) and 1.71 from that at 118 cm⁻¹ (63% La, 21% In and 15% S). The lowest vibration that adds 0.1 or more is at 74 cm⁻¹ (51% In and 43% La), and adds 0.11. The polar vibrations' mean frequency, weighted by what each adds and taken over inverse squares, is 148 cm⁻¹.", "The lowest optical vibration's kinetic energy is 70% La, 19% In and 11% S, and the highest one's 83% S and 17% In.", "The structure's symmetry forbids piezoelectricity."]}, "run_times": {"this_property": ["r²SCAN DFPT Γ-point phonons, permittivity and Born charges with their ground state (20 atoms, 36 k-points, further k-points of its own for the field's response): 98 s on 16 vCPUs (AMD EPYC)."]}}